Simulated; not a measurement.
{"formula": "La6RuSb2", "space_group": "P-62m", "property": "magnetic ground state among collinear orders", "method": {"name": "r²SCAN+rVV10", "program": "dft", "known_error": "On metals with no moment on V to Ni or in an f shell in our tests, it told rightly whether a magnet has a net moment or is an antiferromagnet in 4 of 7, gave moments to 7 of 18 that have no magnetic order, and made weak magnets' moments several times too large. Its competing phases and elements may have used any of our builds. Put on one zero, their energies agreed within 0.13 meV per atom in nine of ten, but about one magnetic run in fifty ended in another state."}, "notes": ["The moments are spins alone, and a site's is that within a sphere whose radius is about 0.4 of its atom's shortest bond.", "A label such as La1 counts that element's sites, in the structure's order.", "The values with spin–orbit coupling rest on a further run, with no atom moved and the spins started along c. All the others leave it out.", "r²SCAN+rVV10 can give a metal moments that are too large, or that the real one lacks, and can choose the wrong order."], "caution": "Some of these results are doubtful; see the notes after them.", "structure": {"cell": {"a": 8.699, "c": 4.23}, "sites": [["La", "3f", 0.4109, 0, 0], ["La", "3g", 0.7653, 0, 0.5], ["Ru", "1a", 0, 0, 0], ["Sb", "2d", "1/3", "2/3", 0.5]], "relaxed_in": "r²SCAN+rVV10", "starting_structure": "a calculated one from the Alexandria database"}, "values": {"magnetic_order": "ferromagnetic", "kind_of_order_is_decided_in_this_method": true, "net_moment_μB_per_formula_unit": 2.33, "magnetisation_T": 0.098, "site_moments_μB": {"La1": [0.32, -0.03], "La2": [0.16, 0.07]}, "spin_polarisation_at_fermi_level_percent": -11, "with_spin_orbit": {"sizes_of_spin_moments_μB": {"La": {"from": 0.05, "to": 0.3}}, "net_spin_moment_μB_per_formula_unit": 2.04}, "without_it_on_the_same_k_points": {"sizes_of_spin_moments_μB": {"La": {"from": 0.05, "to": 0.3}}, "net_spin_moment_μB_per_formula_unit": 2.04}, "list_of_orders": [{"order": "parallel spins (0.3 μB on only 1/3 of the La)", "energy_meV_per_magnetic_atom": -2.4}, {"order": "parallel spins", "energy_meV_per_magnetic_atom": 0}, {"order": "spins opposed in 2/3 of the La1–La2 pairs at 3.73 Å (0.2 μB on only 1/6 of the La)", "energy_meV_per_magnetic_atom": 13.4}, {"order": "no moments", "energy_meV_per_magnetic_atom": 46}]}, "ground_state": {"method": "r²SCAN+rVV10", "program": "dft", "energy_above_hull_meV_per_atom": 56}, "notes_on_the_results": {"notes": ["By their coarse meshes of k-points, the list's energies can be several meV off.", "The polarisation is averaged over about 0.1 eV, and is negative since it favours the minority spin.", "This is the lowest state found from eight collinear starts. The list's distances and energies, per magnetic atom, are from rougher runs with fewer k-points, on the structure relaxed from parallel spins. With the two compared states relaxed and with the full k-points, the best other state lies 22 meV per magnetic atom higher. The atoms that count as magnetic here are half of the La.", "In its magnetic order, a distortion strains the crystal by up to 0.6% and shifts atoms by up to 0.06 Å, which is averaged out in the structure that is given."]}}